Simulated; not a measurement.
{"formula": "VCoGa", "space_group": "P6_3/mmc", "property": "relaxed structure and formation energy", "method": {"name": "r²SCAN", "program": "dft", "known_error": "On magnetic metals in our tests, it missed measured formation enthalpies by 0.08 eV per atom and volumes by 2% on average. Its competing phases and elements may have used any of our builds. Put on one zero, their energies agreed within 0.13 meV per atom in nine of ten, but about one magnetic run in fifty ended in another state."}, "notes": ["A learned potential took the relaxation's first steps, and DFT finished it. No distortion of lower symmetry was looked for, except any that an order of spins or orbitals brings, so the crystal may be unstable against one.", "The hull is built from a list of measured and predicted phases of these elements, in the same method. Most of those were relaxed by a learned potential and then loosely by DFT, which in a few left the potential's cell as it was.", "In our tests the cohesive energies of 22 transition metals missed by 0.4 eV per atom on average, and a compound carries its elements' errors in proportion.", "The states at the Fermi level are averaged over about 0.1 eV.", "The formation energy is relative to bcc V, ferromagnetic fcc Co (lower in r²SCAN than its usual form) and α-Ga.", "Our list of phases has no other structure of this formula, so none was compared.", "r²SCAN puts the magnetic metals Cr, Fe and Co too low in energy beside many of their compounds, so one that has been made can seem unstable, most of all where that element is among its competing phases. In our tests, the formation energies of CoSb, Co₂P, Zr₂Co, HfCo₂, FeGe, FeSi and Cr₃Si lay about 0.1 to 0.2 eV per atom above measured ones, but those of Pt's alloys with Cr or Fe (CrPt₃, FePt, FePt₃ and Fe₃Pt) lay about as far below."], "caution": "Some of these results are doubtful; see the notes after them.", "values": {"formation_energy_eV_per_atom": -0.2, "energy_above_hull_meV_per_atom": 113, "cohesive_energy_eV_per_atom": 4.28, "band_gap_eV": 0.0, "states_at_fermi_level_per_eV_per_atom": 0.6, "unenhanced_sommerfeld_coefficient_mJ_per_K2_per_mol_of_atoms": 1.4, "density_g_per_cm3": 8.14, "volume_Å3_per_atom": 12.21, "magnetic_order": "antiferromagnetic", "kind_of_order_is_decided_in_this_method": false, "net_moment_μB_per_formula_unit": 0.0, "dimensions_of_bonding": 3, "is_polar": false, "nearest_neighbours_Å": {"Co–Ga": 2.39, "V–V": 2.46}, "neighbours": {"V": "2 V at 2.46 Å, 6 Co at 2.69 Å and 6 Ga at 2.69 Å", "Co": "5 Ga (3 at 2.39 and 2 at 2.46 Å) and 6 V at 2.69 Å", "Ga": "5 Co (3 at 2.39 and 2 at 2.46 Å) and 6 V at 2.69 Å"}, "shortest_distances_of_other_pairs_Å": {"Co–Co": 3.43, "Ga–Ga": 3.43}, "lowest_mixture_of_other_formulas": [{"formula": "Co2VGa", "space_group": "Fm-3m", "share_of_atoms": 0.667, "formation_energy_eV_per_atom": -0.318, "structure_is_from": "the Materials Project"}, {"formula": "VGa", "space_group": "P4/mmm", "share_of_atoms": 0.333, "formation_energy_eV_per_atom": -0.301, "structure_is_by_analogy": true}], "energy_above_that_mixture_meV_per_atom": 113}, "structure": {"cell": {"a": 4.148, "c": 4.918}, "sites": [["V", "2a", 0, 0, 0], ["Co", "2c", "1/3", "2/3", 0.25], ["Ga", "2d", "1/3", "2/3", 0.75]], "relaxed_in": "r²SCAN", "before_relaxation": {"source": "a calculated one from the Alexandria database", "space_group": "P6_3/mmc", "cell": {"a": 4.193, "c": 4.921}, "sites": [["V", "2a", 0, 0, 0], ["Co", "2c", "1/3", "2/3", 0.25], ["Ga", "2d", "1/3", "2/3", 0.75]]}}, "notes_on_the_results": {"notes": ["The relaxed crystal is itself among the listed phases, one from Alexandria.", "The magnetic order is undecided, since the lowest states are too close to rank with confidence. DFT often gives a metal weak moments that the real one lacks, so this one's may not be real."]}, "run_times": {"relaxation_and_ground_state": ["The learned potential PET-OMat, first guess at the structure, which DFT may not use (6 atoms): 12 s on 4 vCPUs (AMD EPYC).", "r²SCAN single point, 9 runs: from 6 s (6 atoms, 800 k-points, light settings) to 41 s (12 atoms, 400 k-points, spin-polarised, light settings) on 4 vCPUs (AMD EPYC), summing to 2.5 min.", "r²SCAN single point, 3 runs (12 atoms, spin-polarised, light settings): from 10 s (400 k-points) to 22 s (432 k-points) on 16 vCPUs (AMD EPYC), summing to 52 s.", "r²SCAN relaxation, 6 runs (6 atoms): from 17 s (648 k-points, spin-polarised, 5 steps) to 46 s (648 k-points, spin-polarised, 6 steps) on 4 vCPUs (AMD EPYC), summing to 2.4 min.", "r²SCAN relaxation (6 atoms, 1,440 k-points, spin-polarised, 5 steps): 21 s on 16 vCPUs (AMD EPYC).", "r²SCAN single point with band energies (6 atoms, 1,440 k-points, bands at 248 k-points, spin-polarised): 18 s on 16 vCPUs (AMD EPYC).", "Together these used 44 vCPU-minutes."]}}